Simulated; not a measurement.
{"formula": "C8H5NiS3Se2", "space_group": "P2_1", "property": "magnetic ground state among collinear orders", "method": {"name": "r²SCAN+rVV10", "program": "dft", "known_error": "On insulators without a U in our tests, it told rightly whether a magnet has a net moment or is an antiferromagnet in 124 of 135, missed measured ordered moments by 0.4 μB on average, and gave an order to 9 of 22 that really have none. Its competing phases and elements may have used any of our builds. Put on one zero, their energies agreed within 0.13 meV per atom in nine of ten, but about one magnetic run in fifty ended in another state."}, "notes": ["The moments are spins alone, and a site's is that within a sphere whose radius is about 0.4 of its atom's shortest bond.", "A label such as Se1 counts that element's sites, in the structure's order.", "Without a U, the gap in r²SCAN+rVV10 of a compound with moments on an open d shell can be several times too narrow."], "caution": "Some of these results are doubtful; see the notes after them.", "values": {"magnetic_order": "antiferromagnetic", "kind_of_order_is_decided_in_this_method": true, "net_moment_μB_per_formula_unit": 0.0, "site_moments_μB": {"Ni": [0.47, -0.47], "Se1": [0.03, -0.03], "Se2": [0.03, -0.03]}, "list_of_orders": [{"order": "spins opposed in all of the Ni–Ni pairs at 5.95 Å, half at 6.79 Å and half at 7.41 Å", "energy_meV_per_magnetic_atom": -3.9}, {"order": "the ground state's order (spins opposed in all of the Ni–Ni pairs at 5.95 Å, all at 6.79 Å and all at 7.41 Å)", "energy_meV_per_magnetic_atom": -3.9}, {"order": "spins opposed in none of the Ni–Ni pairs at 5.95 Å, none at 6.79 Å and all at 7.41 Å", "energy_meV_per_magnetic_atom": -2.6}, {"order": "spins opposed in none of the Ni–Ni pairs at 5.95 Å, all at 6.79 Å and all at 7.41 Å", "energy_meV_per_magnetic_atom": -2.5}, {"order": "parallel spins", "energy_meV_per_magnetic_atom": 0}]}, "structure": {"cell": {"a": 5.935, "b": 7.896, "c": 11.787, "beta": 98.74}, "sites": [["Ni", "2a", 0.0366, 0.0028, 0.2683], ["C", "2a", 0.0409, 0.67, 0.872], ["C", "2a", -0.0085, 0.8794, 0.1101], ["C", "2a", 0.1052, 0.0394, 0.1016], ["C", "2a", 0.1694, 0.0329, 0.5382], ["C", "2a", 0.2249, 0.4123, 0.8593], ["C", "2a", 0.2414, 0.5911, 0.8431], ["C", "2a", 0.3588, 0.9587, 0.5075], ["C", "2a", 0.444, 0.9867, 0.7302], ["H", "2a", -0.0011, 0.3035, 0.1328], ["H", "2a", 0.0633, 0.7564, 0.0974], ["H", "2a", 0.2731, 0.0556, 0.0783], ["H", "2a", 0.3512, 0.3188, 0.8459], ["H", "2a", 0.383, 0.6568, 0.8153], ["Se", "2a", 0.0861, 0.5846, 0.5699], ["Se", "2a", 0.3718, 0.8998, 0.3547], ["S", "2a", 0.1733, 0.0644, 0.6836], ["S", "2a", 0.4254, 0.4097, 0.3811], ["S", "2a", 0.4332, 0.4914, 0.1335]], "relaxed_in": "r²SCAN+rVV10", "starting_structure": "a measured one from the Crystallography Open Database"}, "ground_state": {"method": "r²SCAN+rVV10", "program": "dft", "energy_above_hull_meV_per_atom": 309}, "notes_on_the_results": {"notes": ["By their coarse meshes of k-points, the list's energies can be several meV off.", "Spins are opposed in all of the Ni–Ni pairs at 5.94 Å and in all at 6.81 Å. The spins form alternating (1 0 −2) layers, 4.5 Å apart.", "This is the lowest state found from 11 collinear starts. The list's distances and energies, per Ni, are from rougher runs with fewer k-points, on the structure relaxed from parallel spins. With the two compared states relaxed and with the full k-points, this state lies 4.4 meV per Ni below parallel spins. The list leaves out further states, from −2.3 up."]}}